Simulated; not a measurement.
{"formula": "Mg3Ga2Se6", "space_group": "R3", "property": "Seebeck coefficient against doping and temperature", "of": {"carriers": "electrons"}, "method": {"name": "Boltzmann equation at a constant relaxation time, on HSE06's bands with spin–orbit coupling, as our own script fitted them to its levels and r²SCAN's", "program": "The DFT code and BoltzTraP2 26.3.1", "known_error": "In our only tests with gaps over 1 eV in r²SCAN, on three oxides and TiCoSb, whose gaps reach 2.2 eV, it fell short of all 14 measured coefficients, typically by a third."}, "notes": ["BoltzTraP2 interpolated the bands from 101 k-points that symmetry leaves distinct, and misses further points near the edges by about 1 meV.", "Each mass is that of one parabolic band with as many electrons and the same conductivity or Seebeck coefficient.", "The values without an axis are for grains of all orientations side by side.", "While one sign of carrier conducts, the coefficient depends on how the relaxation time changes with energy, and not on its length. The second set of values has scattering in proportion to the density of states, which in doped crystals missed measurements by more, nearly always falling short, and sometimes had the wrong sign.", "The highest power factor is sought among the dopings of 10¹⁷ to 10²¹ per cm³ that give the coefficient the carriers' own sign, and leave the Fermi level within 0.5 eV of the gap.", "Doping only moves the Fermi level in the static crystal's bands, which is crude at 10²¹ per cm³. Phonon drag and polarons are left out, and whether the crystal can be so doped or so heated isn't calculated.", "The remaining notes are on the crystal's structure and ground state.", "The gap in r²SCAN+rVV10 is typically 20 to 30% too narrow, by our tests."], "caution": "Some of these results are doubtful; see the notes after them.", "values": {"net_doping_per_cm3": [1e+18, 1e+19, 1e+20, 1e+21], "seebeck_coefficient_microvolt_per_K": {"300 K": [-314, -137, -38, null], "600 K": [-406, -216, -74, null], "900 K": [-463, -269, -108, null]}, "seebeck_coefficient_with_scattering_by_density_of_states_microvolt_per_K": {"300 K": [-262, -96, -13, null], "600 K": [-350, -163, -30, null], "900 K": [-401, -208, -50, null]}, "seebeck_coefficient_by_axis_microvolt_per_K": {"a": {"300 K": [-315, -138, -38, null], "600 K": [-407, -217, -75, null], "900 K": [-464, -270, -108, null]}, "c": {"300 K": [-314, -136, -37, null], "600 K": [-405, -215, -73, null], "900 K": [-461, -268, -107, null]}}, "conductivity_over_relaxation_time_1e18_per_ohm_m_s": {"300 K": [0.11, 1.0, 8.2, null], "600 K": [0.099, 0.97, 7.9, null], "900 K": [0.091, 0.89, 7.4, null]}, "conductivity_over_relaxation_time_by_axis_1e18_per_ohm_m_s": {"a": {"300 K": [0.11, 1.1, 8.4, null], "600 K": [0.1, 0.99, 8.1, null], "900 K": [0.093, 0.91, 7.6, null]}, "c": {"300 K": [0.11, 1.0, 7.7, null], "600 K": [0.096, 0.93, 7.4, null], "900 K": [0.087, 0.85, 7.0, null]}}, "fermi_level_above_the_conduction_band_bottom_eV": {"300 K": [-0.03, 0.06, 0.27, null], "600 K": [-0.11, 0.02, 0.26, null], "900 K": [-0.23, -0.04, 0.24, null]}, "conductivity_mass_in_electron_masses": {"300 K": [0.26, 0.27, 0.34, null], "600 K": [0.28, 0.29, 0.36, null], "900 K": [0.31, 0.32, 0.38, null]}, "seebeck_mass_in_electron_masses": {"300 K": [0.25, 0.25, 0.27, null], "600 K": [0.25, 0.26, 0.28, null], "900 K": [0.26, 0.26, 0.28, null]}, "highest_power_factor_over_relaxation_time_1e10_W_per_m_K2_s": {"300 K": 2.0, "600 K": 5.2, "900 K": 9.0}, "doping_at_that_power_factor_per_cm3": {"300 K": 1e+19, "600 K": 3e+19, "900 K": 5e+19}, "seebeck_coefficient_at_that_power_factor_microvolt_per_K": {"300 K": -135, "600 K": -140, "900 K": -144}, "gap_of_these_bands_eV": 2.33}, "structure": {"cell": {"a": 7.1, "c": 19.692}, "sites": [["Mg", "9b", 0.0051, 0.3132, 0], ["Ga", "3a", 0, 0, 0.1685], ["Ga", "3a", 0, 0, 0.5043], ["Se", "3a", 0, 0, 0.2913], ["Se", "3a", 0, 0, 0.628], ["Se", "3a", 0, 0, 0.9449], ["Se", "9b", 0.0167, 0.3346, 0.1316]], "relaxed_in": "r²SCAN+rVV10", "starting_structure": "a calculated one, made by putting other elements into a structure from the Materials Project or the Crystallography Open Database and relaxing it with the learned potential PET-OMat"}, "ground_state": {"method": "r²SCAN+rVV10", "program": "dft", "energy_above_hull_meV_per_atom": 55, "magnetic_order": "none"}, "notes_on_the_results": {"notes": ["The bands are r²SCAN's, corrected by a fit to HSE06's own levels at 34 k-points. Near the edges the fit misses a point that is left out of it by about 2 meV, on average.", "The bands have a gap of 2.33 eV, against a gap of 1.82 eV in r²SCAN with spin–orbit coupling.", "Within 0.3 eV of their bottom, the conduction bands have minima at Γ (one valley).", "A null Seebeck coefficient at one doping is where the Fermi level would lie over 0.5 eV beyond the gap, which wasn't calculated."]}, "run_times": {"this_property": ["r²SCAN single point, 2 runs (11 atoms): 15 s (50 k-points) and 32 s (162 k-points) on 4 vCPUs (AMD EPYC).", "r²SCAN single point with band energies, 2 runs (11 atoms, 50 k-points): 17 s (bands at 18 k-points) and 24 s (bands at 41 k-points) on 4 vCPUs (AMD EPYC).", "r²SCAN+SOC single point with band energies, 4 runs (11 atoms, 50 k-points): from 11 s (bands at 4 k-points) to 38 s (bands at 76 k-points) on 16 vCPUs (AMD EPYC), summing to 86 s.", "Gaussian-process model of a hybrid's correction to the bands, 3 runs: 1 to 2 s each on 4 vCPUs (AMD EPYC), summing to 4 s.", "HSE06+SOC single point with band energies, 3 runs (11 atoms, 16 k-points, light settings): from 3.2 min to 4.5 min (both of those: bands at 9 k-points) on 16 vCPUs (AMD EPYC), summing to 12 min.", "BoltzTraP2, band interpolation and Boltzmann transport (11 atoms, 14 bands, 101 irreducible k-points): 5 s on 4 vCPUs (AMD EPYC).", "BoltzTraP2, band interpolation and search for valleys (11 atoms, 14 bands, 101 irreducible k-points): 2 s on 4 vCPUs (AMD EPYC).", "Together these used 3.8 vCPU-hours."]}}